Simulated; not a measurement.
{"material": "amorphous Si₆₃B₂₂Zn₁₅ oxide", "family": "silicate glasses and oxynitrides", "design": {"base": "Si", "second": "Zn", "second_percent": 15, "third": "B", "third_percent": 22, "fourth": null, "fourth_percent": 0, "nitrogen": 0}, "nominal_atomic_percent": {"B": 8.03, "O": 63.5, "Si": 22.99, "Zn": 5.47}, "method": "One cell of this glass, which learned potentials quenched from the melt and DFT then relaxed. One cell's values scatter about the glass's. Springs kept the hot anions from pairing. So fast a quench leaves more disorder than a real glass has, and the composition may really crystallise or unmix. VASP then calculated the cells in r²SCAN+rVV10 at one k-point, without spin. A cell counts as relaxed if no force is over 0.15 eV/Å. A learned potential proposes how the ions follow a strain or a field, and directions in which it slides are pinned. That can leave one cell's modulus a fifth too high. The moduli are Voigt's averages, an upper bound. Neighbours are counted within 1.32 times the cation's usual distance to its three nearest anions, and their means are over the cations. The mean bond length averages each kind of bond's median. The formation energy is from the elements' crystals and molecules, whose runs had their own cutoff and k-meshes, with no correction. The electrons' responses are plain r²SCAN's. The spectrum is of independent electrons on a finer mesh, with the empty bands raised by HSE06's shift. Tauc's line is fitted where α is 30,000 to 200,000 per cm, and no gap is given where it ends well below the cells' lowest transitions. The index is at 633 nm, from ε∞ in a finite field, with that spectrum's dispersion.", "check_against_measurements": {"summary": "Against measurements on dense films and bulk glasses of oxides and oxynitrides, this method's mean error, and its root-mean-square error in a change, were: density 1% low and 5% (45 cases); Young's modulus 18% low and 21% (29 cases); index 1% high and 3% (34 cases); dielectric constant κ 3% low and 37% (76 cases); Tauc gap 13% low and 23% (31 cases, and 1 with no value). Over amorphous materials of all sorts, they were 1% high and 2% for 50 bond lengths, and 1% high and 13% for 53 coordination numbers. No formation energy or thermal conductivity was compared.", "properties": {"density": {"bar": "met", "least_change_taken_as_resolved": "12%"}, "Young's modulus": {"bar": "missed, with an error in a change of 21% (23% among films), against a bar of 11% and 64% for predicting no change", "least_change_taken_as_resolved": "26%"}, "refractive index": {"bar": "missed, with an error in a change of 4.1% among films, against a bar of 3.5% and 19% for predicting no change", "least_change_taken_as_resolved": "7%"}, "dielectric constant κ": {"bar": "missed, with an error in a change of 37% (45% among films), against a bar of 15% and 90% for predicting no change", "least_change_taken_as_resolved": "57%"}, "Tauc gap": {"bar": "missed, with an error in a change of 23%, against a bar of 9% and 39% for predicting no change", "least_change_taken_as_resolved": "26%"}, "mean bond length": {"bar": "missed, with an error in a change of 2.7% among films, against a bar of 2% and 22% for predicting no change", "least_change_taken_as_resolved": "4%"}, "mean coordination number": {"bar": "missed, with an error in a change of 13% (15% among films), against a bar of 10% and 69% for predicting no change", "least_change_taken_as_resolved": "17%"}}}, "atoms_in_the_cell": {"B": 8, "O": 63, "Si": 23, "Zn": 5}, "density_g_per_cm3": 2.454, "mean_coordination": 3.722, "mean_bond_length_angstrom": 1.612, "formation_energy_ev_per_atom": -2.704, "static_dielectric_constant": 4.793, "refractive_index": 1.505, "tauc_gap_ev": 5.514, "electronic_dielectric_constant": 2.238, "hse06_gap_between_levels_at_gamma_ev": 5.603, "failures": ["It gave no elastic constants. They came out unstable, which this method's noise can cause."], "structure_from_the_learned_potential": {"cubic_cell_side_angstrom": 11.26, "positions_angstrom": {"B": [[0.942, 10.281, 6.091], [1.125, 8.26, 0.853], [8.636, 8.052, 6.49], [9.824, 1.488, 0.438], [4.554, 9.882, 6.155], [1.244, 1.92, 8.636], [1.977, 10.421, 1.853], [10.692, 3.835, 5.209]], "O": [[2.66, 4.865, 0.335], [1.834, 7.742, 7.969], [7.937, 4.545, 3.033], [10.017, 4.424, 6.321], [8.403, 9.201, 5.826], [10.548, 4.351, 3.993], [5.0, 0.118, 2.852], [5.685, 7.087, 8.061], [2.013, 11.144, 0.68], [9.33, 2.728, 1.014], [8.047, 2.481, 4.54], [2.111, 7.489, 0.314], [0.102, 2.678, 5.537], [9.247, 6.859, 10.232], [0.96, 0.121, 5.299], [7.924, 4.906, 0.486], [3.586, 1.856, 4.241], [5.098, 3.785, 0.562], [3.738, 9.281, 7.057], [1.926, 2.694, 7.806], [1.794, 1.48, 9.835], [4.439, 6.201, 1.567], [9.368, 6.589, 1.663], [5.899, 9.549, 6.328], [5.832, 4.862, 9.549], [5.052, 8.664, 2.465], [8.414, 5.494, 7.993], [6.855, 6.725, 2.262], [4.105, 10.707, 5.182], [6.0, 7.949, 0.143], [5.642, 3.577, 4.123], [6.61, 10.317, 1.16], [9.707, 0.693, 5.479], [4.034, 5.039, 7.652], [1.45, 9.161, 1.83], [11.197, 1.492, 8.309], [7.401, 4.808, 5.604], [8.536, 8.811, 0.415], [0.208, 10.699, 9.91], [7.175, 0.379, 5.784], [10.703, 6.701, 8.036], [3.196, 6.943, 5.875], [8.297, 2.288, 7.204], [3.508, 3.96, 2.653], [9.272, 10.909, 8.281], [8.515, 8.061, 7.895], [7.232, 2.794, 10.542], [11.096, 8.103, 0.443], [4.924, 2.379, 9.513], [0.402, 10.276, 7.342], [6.879, 9.859, 9.803], [1.562, 9.117, 5.665], [8.974, 0.622, 11.218], [6.921, 9.874, 3.812], [1.264, 5.802, 9.644], [3.8, 6.494, 9.85], [9.645, 3.75, 9.89], [8.927, 6.899, 5.835], [3.329, 4.306, 5.245], [11.188, 1.424, 0.437], [1.507, 5.354, 6.988], [11.034, 1.357, 3.243], [2.494, 10.911, 3.019]], "Si": [[0.997, 6.365, 8.157], [3.027, 5.392, 6.388], [8.029, 5.683, 1.898], [7.223, 3.846, 4.313], [4.028, 3.412, 4.08], [7.154, 10.104, 5.38], [0.977, 0.511, 10.874], [8.35, 1.499, 5.837], [8.566, 3.592, 11.038], [5.529, 7.366, 1.603], [2.551, 8.258, 6.617], [5.753, 3.442, 10.35], [3.722, 0.297, 3.832], [2.45, 6.187, 10.675], [9.222, 6.739, 8.652], [7.018, 9.229, 0.039], [4.902, 5.934, 8.783], [3.961, 4.666, 1.285], [10.822, 11.109, 8.45], [11.11, 1.223, 4.818], [5.894, 10.074, 2.579], [9.586, 7.59, 0.395], [8.686, 5.367, 6.383]], "Zn": [[9.688, 3.009, 8.179], [8.143, 0.106, 9.668], [3.562, 2.897, 8.51], [10.332, 3.007, 2.708], [6.451, 8.717, 8.33]]}}, "structure_relaxed_by_dft": {"cubic_cell_side_angstrom": 11.184, "positions_angstrom": {"B": [[0.861, 10.221, 6.085], [1.16, 8.108, 0.896], [8.59, 8.062, 6.464], [9.784, 1.434, 0.483], [4.504, 9.85, 6.196], [1.25, 1.895, 8.599], [1.959, 10.267, 1.878], [10.649, 3.877, 5.173]], "O": [[2.71, 4.675, 0.224], [1.804, 7.687, 7.96], [7.899, 4.488, 2.966], [9.929, 4.426, 6.283], [8.36, 9.219, 5.812], [10.512, 4.405, 3.959], [4.893, 0.084, 2.84], [5.694, 7.061, 8.009], [1.983, 10.936, 0.67], [9.315, 2.729, 0.99], [8.049, 2.5, 4.522], [2.104, 7.282, 0.366], [0.143, 2.726, 5.51], [9.192, 6.819, 10.175], [0.968, 0.169, 5.337], [7.856, 4.85, 0.428], [3.521, 1.839, 4.261], [5.139, 3.602, 0.502], [3.683, 9.262, 7.106], [1.91, 2.719, 7.793], [1.815, 1.387, 9.763], [4.488, 6.055, 1.431], [9.341, 6.519, 1.637], [5.854, 9.537, 6.378], [5.825, 4.791, 9.46], [4.957, 8.556, 2.389], [8.301, 5.489, 7.937], [6.832, 6.691, 2.218], [4.052, 10.634, 5.195], [5.999, 7.912, 0.084], [5.613, 3.509, 4.078], [6.561, 10.258, 1.191], [9.655, 0.741, 5.547], [4.04, 4.985, 7.566], [1.523, 8.976, 1.892], [11.115, 1.493, 8.265], [7.327, 4.832, 5.521], [8.505, 8.782, 0.421], [0.15, 10.598, 9.828], [7.086, 0.432, 5.702], [10.61, 6.635, 7.963], [3.208, 6.947, 5.862], [8.174, 2.348, 7.193], [3.519, 3.859, 2.574], [9.06, 10.999, 8.304], [8.468, 8.06, 7.869], [7.289, 2.696, 10.364], [11.059, 8.064, 0.449], [4.984, 2.281, 9.313], [0.189, 10.171, 7.269], [6.816, 9.908, 9.754], [1.52, 9.07, 5.671], [8.916, 0.563, 0.046], [6.774, 9.739, 3.831], [1.245, 5.686, 9.557], [3.78, 6.425, 9.747], [9.661, 3.77, 9.779], [8.861, 6.909, 5.796], [3.316, 4.324, 5.149], [11.149, 1.371, 0.461], [1.497, 5.329, 6.894], [10.906, 1.376, 3.259], [2.397, 10.845, 3.037]], "Si": [[0.973, 6.299, 8.094], [3.024, 5.382, 6.316], [7.988, 5.636, 1.842], [7.182, 3.826, 4.259], [3.999, 3.369, 4.029], [7.074, 10.064, 5.367], [0.975, 0.433, 10.801], [8.273, 1.529, 5.841], [8.582, 3.571, 10.918], [5.503, 7.288, 1.518], [2.521, 8.23, 6.622], [5.784, 3.336, 10.198], [3.638, 0.279, 3.847], [2.449, 6.045, 10.575], [9.14, 6.711, 8.602], [6.998, 9.224, 0.03], [4.91, 5.889, 8.702], [4.001, 4.517, 1.192], [10.628, 11.057, 8.41], [11.038, 1.255, 4.836], [5.79, 9.966, 2.568], [9.551, 7.562, 0.399], [8.597, 5.379, 6.331]], "Zn": [[9.688, 3.03, 8.05], [7.918, 0.429, 9.656], [3.597, 2.907, 8.381], [10.243, 3.042, 2.699], [6.408, 8.724, 8.314]]}}, "run_times": ["melt and quench on the learned potential PET-MAD-S 1.6 (with VASP's single points, to correct its pressure), 6 runs (99 to 101 atoms): 5,395 to 6,473 s each on 4 vCPUs (AMD EPYC).", "r²SCAN+rVV10 relaxation in VASP, 6 runs (99 to 101 atoms): 440 to 1,488 s each on 16 vCPUs (AMD EPYC, Intel Xeon).", "r²SCAN response to a field in VASP, 4 runs (99 to 101 atoms): 891 to 1,179 s each on 16 vCPUs (AMD EPYC, Intel Xeon).", "r²SCAN response to a field in VASP (again, by damped steps, as the Born charges had missed their sum rule), 4 runs (99 to 101 atoms): 978 to 3,124 s each on 16 vCPUs (AMD EPYC, Intel Xeon).", "r²SCAN+rVV10 force constants in VASP, 4 runs (99 to 101 atoms): 870 to 1,830 s each on 16 vCPUs (AMD EPYC, Intel Xeon).", "r²SCAN+rVV10 elastic constants in VASP, 5 runs (99 to 101 atoms): 1,382 to 2,738 s each on 16 vCPUs (AMD EPYC, Intel Xeon).", "HSE06 levels in VASP, 4 runs (99 to 101 atoms): 119 to 136 s each on 16 vCPUs (AMD EPYC, Intel Xeon).", "r²SCAN optical spectrum in VASP, 4 runs (99 to 101 atoms): 390 to 1,327 s each on 16 vCPUs (AMD EPYC, Intel Xeon).", "r²SCAN+rVV10 elastic constants in VASP, with no result: 1,475 s on 16 vCPUs (AMD EPYC)."]}